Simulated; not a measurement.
{"formula": "LaSbS2Br2", "space_group": "P2_1/c", "property": "point defect", "of": {"defect": "Eu on La's site", "site": ["La", "4e", 0.3775, 0.6239, 0.256]}, "method": {"name": "HSE06 supercell at one k-point, with the atoms held where r²SCAN+rVV10 left them after a search in PBEsol, and corrected for its size", "program": "VASP 6.6.1, with our DFT code for the band gap and the permittivities, and pydefect 0.10.1 for the correction", "known_error": "Levels of a 4f shell weren't checked against measurement, but in r²SCAN Eu's lay 1.1 and 2.9 eV nearer the valence band, in two crystals, than an empirical model of spectra puts them."}, "notes": ["Charges from +2 to −2 were calculated, in a supercell of 96 atoms whose images lie 12.7 Å apart. There, at one mean-value k-point, away from Γ, VASP relaxed 18 defect structures with PBEsol, and then, with r²SCAN+rVV10, the best at each charge that the defect held. A relaxation stops, often at its first step in the second functional, once it is predicted to gain under 4 meV more in the first or 8 meV in the second, and that gain is counted. One that runs out of steps may have up to 50 meV left. The size correction (after Kumagai and Oba) uses a static permittivity of 9.7 to 13.4 by axis. Of two sites it is on the one that is lowest at a charge of 0, by 0.05 eV in PBEsol. Its other charges were started only there, and on another site its levels may differ.", "Each charge's spin was set by Hund's rule. An electron that might trap itself beside it wasn't sought.", "The remaining notes are on the crystal's structure and ground state.", "The gap in r²SCAN+rVV10 is typically 20 to 30% too narrow, by our tests."], "caution": "Some of these results are doubtful; see the notes after them.", "structure": {"cell": {"a": 8.796, "b": 9.226, "c": 17.235, "beta": 104.43}, "sites": [["La", "4e", 0.1125, 0.1307, 0.2354], ["La", "4e", 0.3775, 0.6239, 0.256], ["Sb", "4e", 0.2277, 0.6584, 0.9462], ["Sb", "4e", 0.2328, 0.0464, 0.9569], ["S", "4e", 0.0287, 0.6498, 0.4492], ["S", "4e", 0.1613, 0.6699, 0.8017], ["S", "4e", 0.1644, 0.0703, 0.8121], ["S", "4e", 0.4262, 0.6481, 0.4483], ["Br", "4e", 0.0532, 0.617, 0.1261], ["Br", "4e", 0.3375, 0.5668, 0.6573], ["Br", "4e", 0.3419, 0.1801, 0.6647], ["Br", "4e", 0.4223, 0.1208, 0.3685]], "relaxed_in": "r²SCAN+rVV10", "starting_structure": "a measured one from the Crystallography Open Database"}, "values": {"stable_charges": null, "transition_levels": null}, "ground_state": {"method": "r²SCAN+rVV10", "program": "our DFT code", "energy_above_hull_meV_per_atom": 0, "magnetic_order": "none"}, "notes_on_the_results": {"notes": ["VASP then ran HSE06 on two of the defect's structures and on the perfect cell, with the atoms held. Those are the states that were stable in r²SCAN or might become so, with any other spin that lay lowest in PBEsol but that neither of the two could hold, and the hybrid hasn't tested any other charge. The valence-band top is the perfect cell's highest level, moved by r²SCAN's step from its k-point to the true top, and the gap of 3.0 eV is HSE06's by our DFT code. These values leave out spin–orbit coupling, which narrows the ground state's gap by 0.07 eV.", "Its levels in HSE06 aren't settled, since not every run finished soundly.", "Counting from the valence-band top, the study from r²SCAN+rVV10's energies, in the same gap, has (0/−1) at 1.20 eV.", "These further numbers aren't settled. HSE06 has only a state at a charge of −1, and so no level."]}, "run_times": {"this_property": ["Our DFT code, r²SCAN single point, 2 runs (48 atoms): 24 s (36 k-points) and 37 s (12 k-points) on 16 vCPUs.", "Our DFT code, r²SCAN single point with band energies, 2 runs (48 atoms, 12 k-points): 36 s (bands at 38 k-points) and 37 s (bands at 37 k-points) on 16 vCPUs (AMD EPYC).", "Our DFT code, HSE06 single point with band energies (48 atoms, 4 k-points, bands at 3 k-points): 15 min on 32 vCPUs (Intel Xeon).", "Our DFT code, r²SCAN single point with band energies (48 atoms, 16 k-points, bands at 4 k-points): 39 s on 16 vCPUs (Intel Xeon).", "Our DFT code, r²SCAN DFPT Γ-point phonons, permittivity and Born charges with their ground state (48 atoms, 12 k-points, further k-points of its own for the field's response): 15 min on 16 vCPUs (Intel Xeon).", "pydefect, finite-size charge corrections, 17 runs: 1 to 4 s each on 4 vCPUs, summing to 44 s.", "Its runs, timed or not, include those on the perfect crystal, and the semilocal search for the defect's structures."]}}